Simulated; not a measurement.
{"formula": "RhSeF", "space_group": "P3m1", "property": "one free layer's structure and bands, and the energy to peel it off the crystal", "method": {"name": "r²SCAN+rVV10", "program": "dft", "known_error": "In our tests its exfoliation energies lay within the wide scatter of measurements for three crystals and 35% under the one measurement for a fourth, the gaps of 11 monolayers were on average a fifth narrower than tunnelling spectra give on a substrate (which itself narrows them), and the ionisation energies of three dichalcogenides were within 0.15 eV of the usual values on a substrate, so that with the narrow gaps their affinities came out 0.4 to 0.6 eV too large, while wide-gap BN's ionisation energy was 1.5 eV too small."}, "notes": ["A layer's two faces differ, and the crystal's layers all point one way, so the free layer's energy includes that of the field across it, which the crystal lacks.", "Here k is in the reciprocal vectors of the layer's cell.", "The layer is polar, so its ionisation energies and affinities are for its lower face and then its upper one, by the heights in its structure.", "The layer's values leave out spin–orbit coupling.", "The shortest contact between the crystal's layers is Se–F.", "The layer was relaxed with about 14 Å of vacuum between its images, keeping its symmetry, and wasn't tested for distortions or unstable vibrations. Its cell is converged to about 0.3% by its stress, with any steps made between relaxations in fixed cells.", "The space group and the ground state are the bulk crystal's, as are the sizes of the errors in the later notes, though their warnings about the method hold for the layer too."], "caution": "Some of these results are doubtful; see the notes after them.", "structure": {"free_layer": {"layer_group_in_its_standard_setting": "p3m1", "cell": {"a": 3.394, "b": 3.394, "gamma": 120.0}, "columns": ["element", "x", "y", "height_Å"], "atoms": [["Rh", 0.0, 0.0, -0.091], ["Se", 0.6667, 0.3333, 1.197], ["F", 0.3333, 0.6667, -1.197]], "relaxed_in": "r²SCAN+rVV10"}, "bulk_crystal": {"cell": {"a": 3.394, "c": 4.834}, "sites": [["Rh", "1a", 0, 0, 0], ["Se", "1b", "1/3", "2/3", 0.2677], ["F", "1c", "2/3", "1/3", 0.7602]], "relaxed_in": "r²SCAN+rVV10", "starting_structure": "a calculated one from the Open Quantum Materials Database"}}, "values": {"exfoliation_energy_meV_per_Å2": 31.7, "exfoliation_energy_meV_per_atom": 105, "layer_band_gap_eV": 1.74, "layer_gap_is_direct": false, "layer_least_direct_gap_eV": 2.04, "layer_valence_top_at": "a point near k = (0.06, 0.03)", "layer_conduction_bottom_at": "K", "layer_ionisation_energy_eV": [7.69, 5.84], "layer_electron_affinity_eV": [5.95, 4.1], "layer_step_in_vacuum_level_eV": 1.85, "layer_magnetic_order": "none", "layer_thickness_between_outermost_nuclei_Å": 2.39, "layer_strain_when_freed_percent": 0.0, "layer_spacing_in_the_crystal_Å": 4.83, "shortest_contact_between_layers_Å": 3.08}, "ground_state": {"method": "r²SCAN+rVV10", "program": "dft", "energy_above_hull_meV_per_atom": 0, "magnetic_order": "none"}, "notes_on_the_results": {"notes": ["Where the edges lie is less sure than the gap, since other valleys may come close.", "The layer's gap in HSE06 isn't given, since that is set up only for a layer with a gap of its own whose two faces' vacuum levels differ by under 0.5 eV.", "The remaining notes are on the crystal's structure and ground state.", "In our tests on compounds of Rh, Ir, Pd, Pt or Au with oxygen or a halogen, so narrow a gap in r²SCAN+rVV10 was typically 45 to 65% narrower than HSE06's, which may itself be too wide."]}, "run_times": {"this_property": ["r²SCAN+rVV10 single point, 7 runs (3 atoms): from 5 s to 16 s (both of those: 648 k-points) on 4 vCPUs (AMD EPYC), summing to 56 s.", "r²SCAN+rVV10 relaxation in a fixed cell, 2 runs (3 atoms, 81 k-points, cell with vacuum, 5 steps): 5 to 6 s each on 4 vCPUs (AMD EPYC).", "r²SCAN+rVV10 single point with band energies, 2 runs (3 atoms, 49 k-points, cell with vacuum): 7 s (bands at 28 k-points) and 13 s (bands at 39 k-points) on 4 vCPUs (AMD EPYC).", "Together these used 5.8 vCPU-minutes."]}}